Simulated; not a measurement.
{"formula": "Np(HF2)F4", "space_group": "C2/m", "property": "orbital make-up of the electronic states", "method": {"name": "r²SCAN+rVV10, with Löwdin's projections of the states", "program": "our DFT code", "known_error": "In our tests on 61 crystals, our DFT code and VASP agreed within 0.05 eV on a centre and 1 point on a share nine times in ten, but another choice of orbitals often changes a share by 10 to 60% of itself, and typically moves a centre by 0.1 eV, or by 0.3 for an early metal's d and 0.7 for a metal's p."}, "notes": ["Our DFT code projects the states on free atoms' orbitals, made orthogonal by Löwdin's method, and our own script averages over energy, so counts and shares are approximate.", "A shell's centre is the mean energy of the middle 80% of its filled states, over all its element's atoms, and its marks are the means around their 10% and 90% points. Its count includes its share of the bonds, so a formally empty shell has one too.", "What a shell has below the lowest energy that is counted, as in the 2s bands of N, O and F, is left out, so its count can be short.", "Energies are from the valence-band top, and states are counted down to −12 eV. A shell may have gaps between its marks, so its centre is a mean and needn't be a level. Weight in a distant band can pull a mark far out, and the centre too.", "In reality the 5f states of Np are much changed by spin–orbit coupling and by correlation, which are left out, so their figures are only a rough guide.", "The shares of the highest filled and the lowest empty state are means over any states that are degenerate with them. Those within 0.3 eV can differ, since a flatter band nearby can outweigh that state.", "The rest of the states lies in shells that aren't named, such as most elements' outer s, or in no orbital, as between the atoms. Most metals' empty p shells aren't projected on, so their neighbours' counts and shares take in part of that weight.", "The d shell of Np is wide enough to take in part of the neighbours' states, so its weight in the filled states can be too high.", "The remaining notes are on the crystal's structure and ground state.", "A partly filled 5f shell has several states in r²SCAN, and a calculation can end in one that is up to 0.1 eV per atom above the lowest, with another gap and another ranking of the magnetic orders.", "The ground state's moments on neptunium are the spins alone, without the orbital moments that spin–orbit coupling brings. The real moments on neptunium, and their order, may be quite different, or they may vanish.", "r²SCAN puts the filled 5f levels of neptunium too high and the empty ones too low, so the real gap may be much wider than r²SCAN's, as it was by 1.5 to 2 eV in our tests of three dioxides.", "r²SCAN+rVV10 can choose the wrong magnetic order, or give one to a crystal that really has none."], "caution": "The crystal's structure or ground state is in some doubt; see the notes after the results.", "values": {"filled_shells": {"Np 6d": {"electrons_per_atom": 1.2, "centre_eV": -4.83, "lower_mark_eV": -5.8, "upper_mark_eV": -3.9}, "Np 5f": {"electrons_per_atom": 3.5, "centre_eV": -1.9, "lower_mark_eV": -4.4, "upper_mark_eV": 0.0}, "H 1s": {"electrons_per_atom": 0.3, "centre_eV": -8.15, "lower_mark_eV": -8.5, "upper_mark_eV": -7.7}, "F 2p": {"electrons_per_atom": 5.3, "centre_eV": -3.96, "lower_mark_eV": -5.6, "upper_mark_eV": -2.9}}, "shares_within_0.3_eV_of_the_valence_band_top_percent": {"Np 5f": 85, "F 2p": 13, "the rest": 1}, "shares_within_0.3_eV_of_the_conduction_band_bottom_percent": {"Np 5f": 90, "F 2p": 10, "the rest": 1}, "shares_of_the_highest_filled_state_percent": {"Np 5f": 84, "F 2p": 15, "the rest": 1}, "shares_of_the_lowest_empty_state_percent": {"Np 5f": 88, "F 2p": 11, "the rest": 1}, "other_spins_edge_below_the_valence_band_top_eV": 2.44, "other_spins_edge_above_the_conduction_band_bottom_eV": 0.44, "top_and_bottom_have_opposite_spins": false}, "structure": {"cell": {"a": 5.121, "b": 8.593, "c": 4.85, "beta": 97.55}, "sites": [["Np", "2a", 0, 0, 0], ["H", "2d", 0, 0.5, 0.5], ["F", "4i", 0.3818, 0, 0.2849], ["F", "8j", 0.1397, 0.1651, 0.7668]], "relaxed_in": "r²SCAN+rVV10", "starting_structure": "a calculated one from the Alexandria database"}, "ground_state": {"method": "r²SCAN+rVV10", "program": "our DFT code", "energy_above_hull_meV_per_atom": 44, "magnetic_order": "ferromagnetic", "kind_of_order_is_decided_in_this_method": false}, "notes_on_the_results": {"notes": ["The remaining notes are on the crystal's structure and ground state.", "The magnetic order is undecided, since the lowest states are too close to rank with confidence."]}, "run_times": {"this_property": ["Our DFT code, r²SCAN+rVV10 single point with density of states (8 atoms, 180 k-points, 2,028-point k-mesh for the density of states, spin-polarised): 30 s on 16 vCPUs (Intel Xeon)."]}}